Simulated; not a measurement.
{"formula": "BaLaAuTe2S", "space_group": "Cmcm", "property": "band gap", "method": {"name": "HSE06, without phonons or spin–orbit coupling, but for the values that name the coupling", "program": "dft", "known_error": "In our tests on 150 semiconductors to which it gave 1 to 4 eV, HSE06 missed the measured gap by 0.3 eV on average, and was up to about 1 eV too narrow in ionic ones."}, "notes": ["The change that spin–orbit coupling makes to the gap is from HSE06 made self-consistent with it.", "In our tests on 16 gaps under 4 eV, HSE06 with the coupling was 0.2 eV narrower than measured on average, and it can be 1 eV narrower in an ionic crystal.", "Coordinates of k are in the reciprocal axes of the conventional cell."], "structure": {"cell": {"a": 4.458, "b": 14.866, "c": 10.985}, "sites": [["Ba", "4c", 0, 0.2761, 0.25], ["La", "4a", 0, 0, 0], ["Au", "4c", 0, 0.5256, 0.25], ["Te", "8f", 0, 0.3507, 0.5624], ["S", "4c", 0, 0.931, 0.25]], "relaxed_in": "r²SCAN+rVV10", "starting_structure": "a calculated one from the Open Quantum Materials Database"}, "values": {"band_gap_eV": 1.44, "gap_type": "indirect", "valence_top_at": "Γ", "conduction_bottom_at": "zone-boundary point k = (0, 1, 0)", "least_direct_gap_eV": 1.71, "least_direct_gap_at": "Γ", "band_gap_with_spin_orbit_eV": 1.32, "least_direct_gap_with_spin_orbit_eV": 1.58}, "ground_state": {"method": "r²SCAN+rVV10", "program": "dft", "energy_above_hull_meV_per_atom": 52, "band_gap_eV": 1.1, "band_gap_with_spin_orbit_eV": 1.01, "magnetic_order": "none"}, "run_times": {"this_property": ["HSE06 single point with band energies (12 atoms, 48 k-points, bands at 1 k-point): 25 s on 16 vCPUs (AMD EPYC).", "HSE06 single point (12 atoms, 12 k-points): 12 s on 16 vCPUs (AMD EPYC).", "HSE06+SOC single point (12 atoms, 12 k-points): 45 s on 16 vCPUs (AMD EPYC).", "Together these used 22 vCPU-minutes."]}}